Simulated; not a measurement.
{"material": "HfO2 with La on 6.25% of the cation sites and compensating vacancies on 1.56% of the O sites, with the dopants filling adjacent cation planes in turn, normal to the polar phase's b axis, stress-free", "series": ["HfO2 with 2 La on cation sites and 1 anion vacancy, in a cell of 32 formula units, stress-free: the dopants' arrangement changes", "HfO2 with 2 X on cation sites and 1 anion vacancy, in a cell of 32 formula units, with the dopants filling adjacent cation planes in turn, normal to the polar phase's b axis, stress-free: the element X changes", "HfO2 with 2n La on cation sites and n anion vacancies, in a cell of 32 formula units, with the dopants filling adjacent cation planes in turn, normal to the polar phase's b axis, stress-free: the number n changes"], "method": "Plane-wave PAW DFT in our DFT code, with static nuclei, in a neutral periodic cell of 32 formula units, Hf30La2O63. Structures were searched with the learned potential PET-MAD, which also proposed the steps, and relaxed on r²SCAN+rVV10's forces at the k-point (¼, ¼, ¼). Values in r²SCAN, PBEsol and LDA are each relaxed again in that functional, on its own lattice, and HSE06's are single points on the r²SCAN+rVV10 structures. Energies, gaps and charges are taken on four k-points that include Γ, after a search for lower electronic states, which also tries spin in the main method, and in the others if the gap is narrow. A gap is between the last filled and the first empty level there, a defect's included. The smooth cutoff is centred at 570 eV, or 510 eV in HSE06. The cell's edges are free and its angles held, but for the monoclinic phase's own. The polar phase's long axis is a, its polar and spacer layers alternate along b, and its polar axis is c. Space groups are those of the pure oxides. Each phase was tested for a plateau by relaxing its atoms further, towards 0.001 eV/Å, and then its cell if they moved, and any fall of over 0.5 meV per formula unit was kept. Coordinations are Hoppe's effective ones, with their weighted bond lengths. PET-MAD tried each compensating vacancy or guest anion on each site in turn, separately in each stress-free phase. The search for the tetragonal phase leans against forms in which Hf and Zr lose their eighth bond, and of two searches for a sevenfold phase, one that keeps it whole is preferred to one that half collapses. Two cells' levels are lined up by the mean electrostatic potential at their O atoms. There is no vibrational, surface or interface energy.", "known_errors": ["The checks against measurements give mean differences, for r²SCAN+rVV10 unless another method is named. Our marks were set beforehand. A value's is in brackets, and changes between compositions or stresses have to be within 50% of their size, with 80% going the right way.", "The polar phase's lattice constants, against measured ones of HfO2 with Ce, Y or Zr and of ZrO2: 0.6% off on 16 values (mark 1%). This met our marks.", "The HSE06 gap, against a film of Hf0.5Zr0.5O2: 6% too high on 1 value (mark 10%). This met our marks.", "The tetragonal phase's energy over the monoclinic's at 0 K, against the heats of that change in hot HfO2 and ZrO2: 28% too high on 2 values (mark 30%); the change is 98% off. This missed our marks.", "Whether the dopants with which one lab found a high remanent polarisation (Y, La, Sr, Ba, Nd, Sm and Er) favour polar over monoclinic HfO2, at 6.25%, more than those with a low one (Al, Ga, In, Mg, Co and Ni): 42 of 42 pairs go the right way. This met our marks. The order within either group wasn't tested.", "Which way HfO2's phases move with more Y, Sr, Ba, Mg or Ce, against experiment: 5 of 6 go the right way. This met our marks. The wrong one is Mg's.", "Other dopants weren't checked, nor the effects of vacancies or strain.", "VASP's r²SCAN+rVV10 differs by 6% on 23 energies (of 36 meV per formula unit on average).", "In undoped crystals, on 33 energies (of 47 meV per formula unit on average), the differences from the RPA are 6% for r²SCAN+rVV10, 33% for r²SCAN, 13% for PBEsol, 35% for LDA and 50% for HSE06.", "A doped cell's stress-free phases are searched twice, the second time harder. So a lower form may remain.", "Another quasi-random arrangement of the dopants changed 84 energies between phases by 24% on average, and 28 meV per formula unit at most."], "doubts": ["Some of these results are doubtful; see the notes after them."], "energy_over_the_polar_phase_meV_per_formula_unit": {"monoclinic (P2₁/c)": {"r²SCAN+rVV10": -22.4, "r²SCAN": -37.3, "PBEsol": -37.4, "LDA": -26.4, "HSE06": -43.9, "methods_agree_on_the_sign": "yes"}, "antipolar orthorhombic (Pbca)": {"r²SCAN+rVV10": -17.9, "r²SCAN": -14.6, "PBEsol": -14.4, "LDA": -16.3, "HSE06": -12.1, "methods_agree_on_the_sign": "yes"}, "tetragonal (P4₂/nmc)": {"r²SCAN+rVV10": 30.1, "r²SCAN": 31.1, "PBEsol": 25.7, "LDA": 19.4, "HSE06": 27.0, "methods_agree_on_the_sign": "yes"}, "non-polar orthorhombic (Pbcn)": {"r²SCAN+rVV10": 67.7, "r²SCAN": 30.0, "PBEsol": 64.5, "HSE06": 15.2, "methods_agree_on_the_sign": "yes among these, but there is no value in LDA"}}, "lowest_of_these": {"r²SCAN+rVV10": "monoclinic", "r²SCAN": "monoclinic", "PBEsol": "monoclinic", "LDA": "monoclinic", "HSE06": "monoclinic"}, "changes": {"from": "HfO2 with La on 6.25% of the cation sites and compensating vacancies on 1.56% of the O sites, stress-free", "the polar phase's own energy, in meV per formula unit": {"r²SCAN+rVV10": 1.7, "r²SCAN": 1.7, "PBEsol": 1.8, "LDA": 1.8, "HSE06": 1.3, "methods_agree_on_the_sign": "too close to tell"}, "the monoclinic (P2₁/c) phase's energy over the polar phase's, in meV per formula unit": {"r²SCAN+rVV10": -5.6, "r²SCAN": -5.1, "PBEsol": -4.8, "LDA": -5.1, "HSE06": -4.1, "methods_agree_on_the_sign": "yes"}, "the antipolar orthorhombic (Pbca) phase's energy over the polar phase's, in meV per formula unit": {"r²SCAN+rVV10": -6.9, "r²SCAN": -7.2, "PBEsol": -5.7, "LDA": -5.7, "HSE06": -6.6, "methods_agree_on_the_sign": "yes"}, "the tetragonal (P4₂/nmc) phase's energy over the polar phase's, in meV per formula unit": {"r²SCAN+rVV10": -2.8, "r²SCAN": -2.4, "PBEsol": -1.8, "LDA": -2.0, "HSE06": -0.6, "methods_agree_on_the_sign": "too close to tell", "note": "In the other case the tetragonal cell has lost many of its eighth bonds."}, "the non-polar orthorhombic (Pbcn) phase's energy over the polar phase's, in meV per formula unit": {"r²SCAN+rVV10": -9.2, "r²SCAN": -6.4, "PBEsol": -8.5, "HSE06": -2.1, "methods_agree_on_the_sign": "yes among these, but there is no value in LDA", "note": "The other case's record lists a doubt on this."}, "the polar phase's gap, in eV": {"r²SCAN+rVV10": -0.01, "r²SCAN": 0.01, "PBEsol": 0.01, "LDA": -0.01, "HSE06": 0.01, "methods_agree_on_the_sign": "too close to tell"}, "the polar phase's last filled and first empty levels, in eV": {"HSE06": [0.1, 0.1]}}, "phases": {"polar orthorhombic (Pca2₁)": {"search": "PET-MAD relaxed 91 starts, of which 91 kept this phase, and r²SCAN+rVV10 refined 5.", "r²SCAN+rVV10": {"a_b_c_A": [5.263, 5.048, 5.086], "volume_per_cation_site_A3": 33.78, "by_element": {"La": {"coordination": 6.8, "bond_A": 2.401, "bader_charge_e": 2.14}, "Hf": {"coordination": 6.6, "bond_A": 2.129, "bader_charge_e": 2.73}, "O": {"coordination": 3.3, "bond_A": 2.134, "bader_charge_e": -1.36}}, "mean_anion_shifts_from_fluorite_A": {"tetragonal_along_a": 0.35, "polar_along_c": 0.276, "antipolar_along_c": 0.281}, "rms_shift_from_the_pure_phase_A": 0.14}, "r²SCAN": {"a_b_c_A": [5.282, 5.06, 5.102]}, "PBEsol": {"a_b_c_A": [5.259, 5.047, 5.083]}, "LDA": {"a_b_c_A": [5.211, 5.007, 5.038]}, "gap_eV": {"r²SCAN+rVV10": 3.97, "r²SCAN": 4.04, "PBEsol": 3.52, "LDA": 3.47, "HSE06": 5.06}, "lowest_sites_found": [{"what": "anion vacancy", "bonded_sites": ["Hf", "Hf", "La"], "nearest_dopant_A": 2.0}]}, "monoclinic (P2₁/c)": {"search": "PET-MAD relaxed 91 starts, of which 91 kept this phase, and r²SCAN+rVV10 refined 7.", "r²SCAN+rVV10": {"a_b_c_A": [5.27, 5.115, 5.217], "angles_deg": [90.0, 90.0, 98.6], "volume_per_cation_site_A3": 34.76, "by_element": {"La": {"coordination": 6.3, "bond_A": 2.374, "bader_charge_e": 2.14}, "Hf": {"coordination": 6.6, "bond_A": 2.125, "bader_charge_e": 2.72}, "O": {"coordination": 3.3, "bond_A": 2.132, "bader_charge_e": -1.36}}}, "r²SCAN": {"a_b_c_A": [5.308, 5.141, 5.218], "angles_deg": [90.0, 90.0, 98.9]}, "PBEsol": {"a_b_c_A": [5.284, 5.124, 5.209], "angles_deg": [90.0, 90.0, 99.0]}, "LDA": {"a_b_c_A": [5.224, 5.074, 5.172], "angles_deg": [90.0, 90.0, 98.9]}, "gap_eV": {"r²SCAN+rVV10": 4.04, "r²SCAN": 4.13, "PBEsol": 3.58, "LDA": 3.5, "HSE06": 5.1}, "last_filled_and_first_empty_levels'_shifts_from_the_polar_phase_eV": {"HSE06": [-0.08, -0.03]}, "lowest_sites_found": [{"what": "anion vacancy", "bonded_sites": ["Hf", "Hf", "La"], "nearest_dopant_A": 2.1}]}, "antipolar orthorhombic (Pbca)": {"search": "PET-MAD relaxed 91 starts, of which 91 kept this phase, and r²SCAN+rVV10 refined 7.", "r²SCAN+rVV10": {"a_b_c_A": [5.253, 5.023, 5.091], "volume_per_cation_site_A3": 33.58, "by_element": {"La": {"coordination": 6.8, "bond_A": 2.407, "bader_charge_e": 2.14}, "Hf": {"coordination": 6.7, "bond_A": 2.131, "bader_charge_e": 2.72}, "O": {"coordination": 3.3, "bond_A": 2.134, "bader_charge_e": -1.36}}}, "r²SCAN": {"a_b_c_A": [5.264, 5.039, 5.107]}, "PBEsol": {"a_b_c_A": [5.247, 5.022, 5.088]}, "LDA": {"a_b_c_A": [5.203, 4.98, 5.041]}, "gap_eV": {"r²SCAN+rVV10": 4.58, "r²SCAN": 4.61, "PBEsol": 3.89, "LDA": 3.71, "HSE06": 5.74}, "last_filled_and_first_empty_levels'_shifts_from_the_polar_phase_eV": {"HSE06": [-0.03, 0.65]}, "lowest_sites_found": [{"what": "anion vacancy", "bonded_sites": ["Hf", "Hf", "La"], "nearest_dopant_A": 2.0}]}, "tetragonal (P4₂/nmc)": {"search": "PET-MAD relaxed 91 starts, of which 89 kept this phase, and r²SCAN+rVV10 refined 12.", "r²SCAN+rVV10": {"a_b_c_A": [5.148, 5.109, 5.126], "volume_per_cation_site_A3": 33.71, "by_element": {"La": {"coordination": 7.3, "bond_A": 2.427, "bader_charge_e": 2.16}, "Hf": {"coordination": 6.6, "bond_A": 2.134, "bader_charge_e": 2.73}, "O": {"coordination": 3.3, "bond_A": 2.142, "bader_charge_e": -1.37}}, "rms_shift_from_the_pure_phase_A": 0.4, "share_of_Hf_and_Zr_with_eight_bonds_of_those_that_vacancies_allow": 0.27}, "r²SCAN": {"a_b_c_A": [5.166, 5.121, 5.138]}, "PBEsol": {"a_b_c_A": [5.143, 5.106, 5.123]}, "LDA": {"a_b_c_A": [5.079, 5.061, 5.081]}, "gap_eV": {"r²SCAN+rVV10": 4.58, "r²SCAN": 4.6, "PBEsol": 4.06, "LDA": 4.1, "HSE06": 5.74}, "last_filled_and_first_empty_levels'_shifts_from_the_polar_phase_eV": {"HSE06": [0.05, 0.74]}, "lowest_sites_found": [{"what": "anion vacancy", "bonded_sites": ["Hf", "Hf", "Hf", "La"], "nearest_dopant_A": 2.4}]}, "non-polar orthorhombic (Pbcn)": {"search": "PET-MAD relaxed 91 starts, of which 91 kept this phase, and r²SCAN+rVV10 refined 7.", "r²SCAN+rVV10": {"a_b_c_A": [5.625, 4.97, 5.205], "volume_per_cation_site_A3": 36.38, "by_element": {"La": {"coordination": 6.5, "bond_A": 2.415, "bader_charge_e": 2.17}, "Hf": {"coordination": 5.8, "bond_A": 2.082, "bader_charge_e": 2.73}, "O": {"coordination": 2.9, "bond_A": 2.089, "bader_charge_e": -1.37}}}, "r²SCAN": {"a_b_c_A": [5.713, 4.954, 5.24]}, "PBEsol": {"a_b_c_A": [5.639, 4.966, 5.205]}, "gap_eV": {"r²SCAN+rVV10": 4.12, "r²SCAN": 4.01, "PBEsol": 3.67, "HSE06": 5.2}, "last_filled_and_first_empty_levels'_shifts_from_the_polar_phase_eV": {"HSE06": [-0.25, -0.11]}, "lowest_sites_found": [{"what": "anion vacancy", "bonded_sites": ["Hf", "Hf", "La"], "nearest_dopant_A": 2.0}]}}, "r²SCAN+rVV10_structure_of_the_polar_phase": {"cell_A": [[10.526, 0.0, 0.0], [0.0, 10.097, 0.0], [0.0, 0.0, 10.171]], "fractional_positions": {"La": "0.0044 0.9894 0.9966; 0.0082 0.9988 0.5039", "Hf": "0.9874 0.2422 0.2504; 0.9848 0.2492 0.7518; 0.0215 0.5123 0.0036; 0.0180 0.5061 0.4960; 0.9848 0.7325 0.2493; 0.9883 0.7312 0.7343; 0.2357 0.0102 0.2516; 0.2369 0.0135 0.7571; 0.2631 0.2409 0.0005; 0.2659 0.2393 0.4999; 0.2372 0.5087 0.2520; 0.2359 0.5100 0.7509; 0.2749 0.7443 0.0042; 0.2738 0.7420 0.4990; 0.5184 0.0133 0.9992; 0.5182 0.0112 0.4987; 0.4830 0.2414 0.2507; 0.4832 0.2434 0.7483; 0.5115 0.5055 0.0002; 0.5159 0.5079 0.5018; 0.4862 0.7433 0.2526; 0.4844 0.7456 0.7490; 0.7362 0.0142 0.2457; 0.7353 0.0161 0.7437; 0.7660 0.2482 0.0010; 0.7662 0.2464 0.5006; 0.7325 0.5039 0.2507; 0.7326 0.5134 0.7516; 0.7463 0.7376 0.0092; 0.7632 0.7382 0.4959", "O": "0.1347 0.1453 0.1270; 0.1288 0.1560 0.3701; 0.1392 0.1508 0.6325; 0.1231 0.1599 0.8741; 0.0680 0.4145 0.1802; 0.1871 0.4131 0.4331; 0.0675 0.4194 0.6820; 0.1868 0.4176 0.9326; 0.1387 0.6464 0.1243; 0.1197 0.6425 0.3737; 0.1341 0.6510 0.6219; 0.1109 0.6545 0.8769; 0.0751 0.9030 0.2060; 0.2031 0.9080 0.4323; 0.0608 0.9137 0.7371; 0.2076 0.9147 0.9418; 0.3868 0.1059 0.1234; 0.3716 0.1042 0.3755; 0.3854 0.1079 0.6250; 0.3699 0.1084 0.8755; 0.3170 0.3407 0.1808; 0.4340 0.3409 0.4303; 0.3191 0.3457 0.6807; 0.4327 0.3411 0.9282; 0.3867 0.6055 0.1275; 0.3707 0.6054 0.3751; 0.3851 0.6069 0.6266; 0.3649 0.6097 0.8756; 0.3270 0.8419 0.1822; 0.4441 0.8371 0.4328; 0.3176 0.8433 0.6814; 0.4479 0.8407 0.9304; 0.6332 0.1457 0.1227; 0.6157 0.1437 0.3717; 0.6304 0.1499 0.6217; 0.6148 0.1448 0.8732; 0.5668 0.4061 0.1767; 0.6806 0.4099 0.4280; 0.5690 0.4134 0.6816; 0.6847 0.4178 0.9310; 0.6297 0.6407 0.1308; 0.6183 0.6435 0.3774; 0.6338 0.6475 0.6289; 0.6099 0.6442 0.8782; 0.5794 0.9029 0.1691; 0.6875 0.9112 0.4239; 0.5712 0.9122 0.6788; 0.7084 0.9120 0.9224; 0.8772 0.1186 0.1280; 0.8584 0.1182 0.3685; 0.8737 0.1232 0.6319; 0.8586 0.1253 0.8697; 0.8210 0.3472 0.1774; 0.9378 0.3381 0.4323; 0.8176 0.3536 0.6765; 0.9305 0.3571 0.9248; 0.8794 0.6081 0.1174; 0.8677 0.5910 0.3695; 0.8810 0.6044 0.6184; 0.8637 0.6476 0.8716; 0.8337 0.8520 0.1550; 0.9238 0.8158 0.4166; 0.8288 0.8515 0.6654"}}, "notes_on_the_results": {"doubts": ["The cell that is listed as tetragonal is so only on average. It has distorted with the cell's own period, and only 27% of the Hf and Zr that could have eight bonds keep them. An undistorted tetragonal phase would lie higher.", "In LDA, the Pbcn phase relaxed to a structure nearer to the polar phase. It ended 0.14 Å rms from the pure polar phase, with 0 atoms over 0.7 Å from its sites, and 8% of the way to the antipolar phase."]}, "run_times": ["one phase's search with PET-MAD, and its r²SCAN+rVV10 relaxations in our DFT code, 10 runs (95 atoms): 527 to 3,797 s each on 8 vCPUs (AMD EPYC, AMD EPYC 9755, Intel Xeon).", "tighter r²SCAN+rVV10 relaxations of the phases in our DFT code, 5 runs (95 atoms): 60 to 122 s each on 8 vCPUs (AMD EPYC 9755).", "r²SCAN+rVV10 single points in our DFT code, with a search for lower electronic states and Bader charges (95 atoms): 1,998 s on 8 vCPUs (AMD EPYC 9755).", "the phases, bands and saddle relaxed again in r²SCAN, in our DFT code, with steps from PET-MAD (95 atoms): 2,368 s on 8 vCPUs (AMD EPYC 9755).", "tighter r²SCAN relaxations of the phases in our DFT code (95 atoms): 489 s on 8 vCPUs (AMD EPYC 9755).", "r²SCAN single points in our DFT code, with a search for lower electronic states (95 atoms): 1,171 s on 8 vCPUs (AMD EPYC 9755).", "the phases, bands and saddle relaxed again in PBEsol, in our DFT code, with steps from PET-MAD (95 atoms): 2,092 s on 8 vCPUs (AMD EPYC 9755).", "tighter PBEsol relaxations of the phases in our DFT code (95 atoms): 360 s on 8 vCPUs (AMD EPYC 9755).", "PBEsol single points in our DFT code, with a search for lower electronic states (95 atoms): 308 s on 8 vCPUs (AMD EPYC 9755).", "the phases, bands and saddle relaxed again in LDA, in our DFT code, with steps from PET-MAD (95 atoms): 4,041 s on 8 vCPUs (AMD EPYC 9755).", "tighter LDA relaxations of the phases in our DFT code (95 atoms): 206 s on 8 vCPUs (AMD EPYC 9755).", "LDA single points in our DFT code, with a search for lower electronic states (95 atoms): 265 s on 8 vCPUs (AMD EPYC 9755).", "HSE06 single points in our DFT code, with a search for lower electronic states, 2 runs (95 atoms): 83 to 92 s each on one H100.", "r²SCAN+rVV10 single points in our DFT code, with a search for lower electronic states (95 atoms): 227 s on 8 vCPUs (AMD EPYC 9755)."]}